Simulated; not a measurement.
{"formula": "Cs5RbH6", "space_group": "C2/m", "property": "orbital make-up of the electronic states", "method": {"name": "r²SCAN+rVV10, with Löwdin's projections of the states", "program": "our DFT code", "known_error": "In our tests on 61 crystals, our DFT code and VASP agreed within 0.05 eV on a centre and 1 point on a share nine times in ten, but another choice of orbitals often changes a share by 10 to 60% of itself, and typically moves a centre by 0.1 eV, or by 0.3 for an early metal's d and 0.7 for a metal's p."}, "notes": ["Our DFT code projects the states on free atoms' orbitals, made orthogonal by Löwdin's method, and our own script averages over energy, so counts and shares are approximate.", "A shell's centre is the mean energy of the middle 80% of its filled states, over all its element's atoms, and its marks are the means around their 10% and 90% points. Its count includes its share of the bonds, so a formally empty shell has one too.", "Energies are from the valence-band top, and states are counted down to −12 eV, or −17 for Cs 5p and Rb 4p. A shell may have gaps between its marks, so its centre is a mean and needn't be a level. Weight in a distant band can pull a mark far out, and the centre too.", "The shares of the highest filled and the lowest empty state are means over any states that are degenerate with them. Those within 0.3 eV can differ, since a flatter band nearby can outweigh that state.", "The empty d shell of Cs isn't projected on, so the other atoms' shares take in part of that weight.", "These states are calculated without spin–orbit coupling, which would split Cs 5p and Rb 4p.", "The remaining notes are on the crystal's structure and ground state.", "The gap in r²SCAN+rVV10 is typically 20 to 30% too narrow, by our tests."], "caution": "Some of these results are doubtful; see the notes after them.", "values": {"filled_shells": {"Cs 5p": {"electrons_per_atom": 6.0, "centre_eV": -8.41, "lower_mark_eV": -8.8, "upper_mark_eV": -8.1}, "Rb 4p": {"electrons_per_atom": 6.0, "centre_eV": -10.8, "lower_mark_eV": -10.8, "upper_mark_eV": -10.8}, "H 1s": {"electrons_per_atom": 1.6, "centre_eV": -0.66, "lower_mark_eV": -1.3, "upper_mark_eV": -0.3}}, "shares_within_0.3_eV_of_the_valence_band_top_percent": {"H 1s": 87, "the rest": 13}, "shares_within_0.3_eV_of_the_conduction_band_bottom_percent": {"H 1s": 3, "the rest": 97}, "shares_of_the_highest_filled_state_percent": {"H 1s": 93, "the rest": 7}, "shares_of_the_lowest_empty_state_percent": {"the rest": 100}}, "structure": {"cell": {"a": 7.638, "b": 13.224, "c": 7.632, "beta": 109.51}, "sites": [["Cs", "2a", 0, 0, 0], ["Cs", "4g", 0, 0.3316, 0], ["Cs", "4h", 0, 0.1666, 0.5], ["Rb", "2d", 0, 0.5, 0.5], ["H", "4i", 0.2601, 0, 0.745], ["H", "8j", 0.2421, 0.3392, 0.7439]], "relaxed_in": "r²SCAN+rVV10", "starting_structure": "a calculated one from the Alexandria database"}, "ground_state": {"method": "r²SCAN+rVV10", "program": "our DFT code", "energy_above_hull_meV_per_atom": 8, "magnetic_order": "none"}, "notes_on_the_results": {"notes": ["The highest energy at which Cs 5p holds most of the states is −8.07 eV, and the next band begins 6.30 eV above that. The highest energy at which Rb 4p holds most of the states is −10.77 eV, and the next band begins 1.75 eV above that.", "The rest of the states lies in shells that aren't named, such as most elements' outer s, or in no orbital, as between the atoms. At the conduction-band bottom it is so large that the named shells are a poor description. Most metals' empty p shells aren't projected on, so their neighbours' counts and shares take in part of that weight."]}, "run_times": {"this_property": ["Our DFT code, r²SCAN+rVV10 single point with density of states (12 atoms, 4×4×4 k-mesh, 648-point k-mesh for the density of states): 22 s on 16 vCPUs (AMD EPYC)."]}}